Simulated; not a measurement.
{"formula": "Ca3InP3", "space_group": "Pnma", "property": "point defect", "of": {"defect": "P on In's site"}, "method": {"name": "r²SCAN supercell at one k-point, searched from several starting structures in PBEsol, corrected for its size, and set against HSE06's band edges", "program": "VASP 6.6.1, with our DFT code for the band edges and the permittivity, and pydefect 0.10.1 for the correction"}, "notes": ["Charges from +2 to −2 were calculated, in a supercell of 84 atoms whose images lie 12.1 Å apart. There, at one mean-value k-point, away from Γ, VASP relaxed 20 defect structures with PBEsol, and then, with r²SCAN, the best at each charge that the defect held. A relaxation stops, often at its first step in the second functional, once it is predicted to gain under 4 meV more in the first or 8 meV in the second, and that gain is counted. One that runs out of steps may have up to 50 meV left. The size correction (after Kumagai and Oba) uses a static permittivity of 16 to 22 by axis.", "The remaining notes are on the crystal's structure and ground state.", "The gap in r²SCAN is typically 20 to 30% too narrow, by our tests."], "caution": "Some of these results are doubtful; see the notes after them.", "values": {"host_band_gap_eV": 1.68, "stable_charges": [2, 0, -1, -2], "further_charges_may_be_stable": true, "transition_levels": [{"charges": "+2/0", "above_valence_band_eV": 0.66, "below_conduction_band_eV": 1.02}, {"charges": "0/-1", "above_valence_band_eV": 1.13, "below_conduction_band_eV": 0.55}, {"charges": "-1/-2", "above_valence_band_eV": 1.28, "below_conduction_band_eV": 0.39}], "formation_energy_with_fermi_level_at_valence_band_top_eV": {"+2": 0.6, "+1": 1.29, "0": 1.91, "-1": 3.04, "-2": 4.32}, "formation_energy_with_fermi_level_in_mid_gap_eV": 1.91, "growth_for_these_energies": {"favours_the_defect": "most", "chemical_potentials_from_elements_at_0_K_eV": {"P": -0.55, "In": -0.45}, "in_equilibrium_with": ["solid Ca₃In₂P₄ (structure by analogy)", "solid CaP from the Materials Project"]}, "opposite_growth": {"chemical_potentials_from_elements_at_0_K_eV": {"P": -1.17, "In": -0.14}, "in_equilibrium_with": ["solid Ca₁₁InP₉ (structure by analogy)", "solid CaIn₂ from the Materials Project"], "adds_to_formation_energy_eV": 0.93}, "unpaired_electrons": {"+2": 0, "0": 0, "-1": 1, "-2": 0}, "capture_of_a_carrier": {"charge_before": 2, "captures": "electron", "zero_phonon_line_eV": 0.99, "relaxation_energy_eV": 0.34, "mean_phonon_energy_meV": 30, "huang_rhys_factor": 11.4, "classical_barrier_to_nonradiative_capture_eV": 0.31, "emission_peak_if_radiative_eV": 0.65, "emission_width_at_300_K_eV": 0.33}}, "structure": {"cell": {"a": 12.064, "b": 4.145, "c": 13.512}, "sites": [["Ca", "4c", 0.0665, 0.25, 0.1016], ["Ca", "4c", 0.2698, 0.25, 0.2896], ["Ca", "4c", 0.3471, 0.25, 0.0053], ["In", "4c", 0.0508, 0.25, 0.7], ["P", "4c", 0.0511, 0.25, 0.367], ["P", "4c", 0.1028, 0.25, 0.8865], ["P", "4c", 0.2526, 0.25, 0.6287]], "relaxed_in": "r²SCAN", "starting_structure": "a calculated one from the Materials Project"}, "ground_state": {"method": "r²SCAN", "program": "our DFT code", "energy_above_hull_meV_per_atom": 0, "magnetic_order": "none"}, "notes_on_the_results": {"notes": ["Aligned by the mean electrostatic potential, HSE06's valence-band top lies 0.25 eV below r²SCAN's, and its conduction-band bottom 0.11 eV above r²SCAN's, whose gap is 1.31 eV with the supercell's settings. Unless it is said below, a deep level stays put while those edges move, so its depth changes by that edge's shift.", "The level (+2/0) takes more than one electron at once, but there the charge +1 lies 0.03 eV higher, so near that a negative U isn't shown.", "At a charge of +2, it has 4 P at 2.18 to 2.26 Å, where In had 4 P at 2.57 to 2.62 Å. At a charge of 0, it has 3 P at 2.25 to 2.29 Å, where In had 4 P at 2.57 to 2.62 Å (of which 1 P is now 3.18 Å away), and lies 0.4 Å off the site. At a charge of −1, with one unpaired electron and 51% of the atoms' spin on two P, it has 2 P at 2.20 to 2.26 Å, where In had 4 P at 2.57 to 2.62 Å (of which 2 P are now 3.19 Å away), and lies 0.7 Å off the site. At a charge of −2, it has 2 P at 2.22 to 2.28 Å, where In had 4 P at 2.57 to 2.62 Å (of which 2 P are now 3.34 to 3.41 Å away), and lies 0.8 Å off the site.", "At a charge of +2 the defect can capture an electron from the conduction-band bottom, which frees 0.99 eV. The atoms then move, by 1.8 amu^½ Å in mass-weighted distance, and give 0.34 eV to phonons, so the emission peaks at 0.65 eV. Of that relaxation, 0.10 eV is the correction for the cell's size, mostly for the ions' polarisation beyond it. The motion and its forces are only those within the cell. By the forces that set off that motion, the phonons' mean energy is 30 meV, and so the Huang–Rhys factor is 11. That makes the band 0.24 eV wide at half its height in the cold, and 0.33 eV at 300 K. The two states' parabolas cross 0.31 eV up, which is the classical barrier to capture without light. Any error in HSE06's gap passes into these energies. This capture is at the level (+2/+1), 0.69 eV above the valence-band top and 0.99 eV below the conduction-band bottom. That isn't among the levels above, since the state at a charge of +1 misses being stable by 0.03 eV where it comes nearest. In that state, with one unpaired electron and 55% of the atoms' spin on three P, it has 4 P at 2.21 to 2.34 Å, where In had 4 P at 2.57 to 2.62 Å. Stiff modes rule the phonons' mean energy, so the Huang–Rhys factor is a lower bound. In our tests in GaN, this method's emission peaks were 0.15 to 0.9 eV too low.", "The charge −1 is stable by only 0.08 eV, which is within this method's error, so it may not be stable at all. Only the nearest neighbours are listed, so longer bonds may be left out."], "on_the_method": {"known_error": "This sort of defect wasn't checked systematically, but donors' levels deeper than 0.1 eV were 0.4 eV from measured ones on average, and anion vacancies' 0.6 eV; formation energies were 0.5 eV off for Schottky and Frenkel pairs, nearly all in halides, and a like calculation of neutral oxygen vacancies was 0.8 eV off."}}, "run_times": {"this_property": ["Our DFT code, r²SCAN single point (28 atoms, 20 k-points): 23 s on 4 vCPUs (Intel Xeon 6975P-C).", "Our DFT code, HSE06 single point with band energies (28 atoms, 12 k-points, bands at 1 k-point): 2.0 min on 32 vCPUs (Intel Xeon).", "Our DFT code, r²SCAN single point with band energies (28 atoms, 32 k-points, bands at 4 k-points): 13 s on 16 vCPUs (Intel Xeon).", "Our DFT code, r²SCAN DFPT Γ-point phonons, permittivity and Born charges with their ground state (28 atoms, 40 k-points, 176-point k-mesh for the density and further k-points of its own for the field's response): 7.5 min on 16 vCPUs (AMD EPYC).", "pydefect, finite-size charge corrections, 22 runs: 2 to 4 s each on 4 vCPUs (AMD EPYC), summing to 57 s.", "Its runs, timed or not, include those on the perfect crystal, and any on an element, but not those behind its hull of competing phases."]}}